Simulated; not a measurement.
{"formula": "V5MnRu4", "space_group": "P4/mmm", "property": "magnetic ordering temperature, exchange couplings and magnons", "method": {"name": "r²SCAN linear response, with a classical Monte Carlo", "program": "The DFT code and UppASD 6.0.2"}, "notes": ["The spins are turned slightly, with all the electrons free to relax, and the energy is mapped on E = −Σ J e·e over pairs of unit vectors, so a positive J favours parallel spins.", "The Curie–Weiss temperature is much rougher than an ordering temperature, and can have the wrong sign where couplings compete.", "A coupling's neighbours are the number of such pairs that an atom of its first site has, on average.", "An element's sites are numbered as they come in the structure.", "The remaining notes are on the crystal's structure and ground state.", "r²SCAN can give a metal moments that are too large, or that the real one lacks, and can choose the wrong order."], "values": {"curie_temperature_K": null, "mean_field_temperature_K": null, "curie_weiss_temperature_K": -2300, "model_keeps_the_order": true, "magnon_bandwidth_meV": 753, "spin_wave_stiffness_meV_Å2": 3360, "exchange_stiffness_pJ_per_m": 27, "mean_spins_with_what_they_induce_μB": {"V1": 0.7, "V2": 0.73, "V3": 1.32, "Mn": 2.15}, "chief_couplings": [{"pair": "V3–Mn", "distance_Å": 2.56, "neighbours": 4, "spins": "opposed", "J_meV": -102.0}, {"pair": "V3–Mn", "distance_Å": 4.94, "neighbours": 8, "spins": "opposed", "J_meV": -6.1}, {"pair": "V3–V3", "distance_Å": 2.88, "neighbours": 1, "spins": "parallel", "J_meV": -27.7}, {"pair": "V3–V3", "distance_Å": 2.99, "neighbours": 4, "spins": "parallel", "J_meV": -3.1}, {"pair": "V1–V1", "distance_Å": 2.99, "neighbours": 4, "spins": "parallel", "J_meV": 12.6}, {"pair": "V2–V2", "distance_Å": 2.99, "neighbours": 4, "spins": "parallel", "J_meV": 15.4}, {"pair": "Mn–Mn", "distance_Å": 2.99, "neighbours": 4, "spins": "parallel", "J_meV": -16.9}, {"pair": "Mn–Mn", "distance_Å": 4.23, "neighbours": 4, "spins": "parallel", "J_meV": -19.9}, {"pair": "V1–V2", "distance_Å": 5.19, "neighbours": 8, "spins": "parallel", "J_meV": 3.1}, {"pair": "V2–V3", "distance_Å": 3.02, "neighbours": 1, "spins": "parallel", "J_meV": 13.0}, {"pair": "V2–V3", "distance_Å": 5.2, "neighbours": 4, "spins": "parallel", "J_meV": 8.4}]}, "structure": {"cell": {"a": 2.99, "c": 14.945}, "sites": [["V", "1a", 0, 0, 0], ["V", "2g", 0, 0, 0.2017], ["V", "2g", 0, 0, 0.4036], ["Mn", "1d", 0.5, 0.5, 0.5], ["Ru", "2h", 0.5, 0.5, 0.0998], ["Ru", "2h", 0.5, 0.5, 0.3003]], "relaxed_in": "r²SCAN", "starting_structure": "a calculated one from the Alexandria database"}, "ground_state": {"method": "r²SCAN", "program": "dft", "energy_above_hull_meV_per_atom": 55, "magnetic_order": "ferrimagnetic"}, "notes_on_the_results": {"notes": ["In this calculation it is a metal. The moments on Ru1 (0.13 μB) and Ru2 (0.21 μB) count as induced, and not as spins. Induced moments are by Hirshfeld's partitioning.", "All of one atom's couplings add up to: V1 +126, V2 +123, V3 +438, Mn +764 meV. In such a sum each counts as positive where it favours this order. The model fades them out between 12 and 24 Å, and each sum is of the faded ones, though the chief couplings are given whole. In the model, parallel spins lie 303 meV per spin above this order, with the structure held.", "In the model this order is stable against every small turn, so no spiral, canting or other order lies lower.", "In a classical Monte Carlo (UppASD) it orders at 1260 K, against 2090 K in mean field. Near its ordering temperature its more weakly coupled spins have lost most of their order, which loosens the ties among the rest. So that temperature is from a second Monte Carlo, on a larger sample that is shaped for the stiffness left there. It is only an estimate, and may be the temperature at which the order spreads across one of that sample's layers. Pairs with the small moments of V1 and V2 carry 32% of the couplings. Such moments change their size as they turn, which the model leaves out, so the temperatures are rough. In a ferrimagnet the Curie–Weiss temperature describes only the susceptibility far above the transition, and says little about the transition itself. But the spins that order there have next to no net moment, which lies on others that would order lower, so that is no Curie temperature.", "The magnons are from linear spin-wave theory without anisotropy. Their stiffness is the geometric mean of three principal values that run from 2900 to 3600 meV Å². The higher magnons would be broadened by the electrons' spin flips.", "The response is on a k-mesh of 648 points, with a smearing of 0.1 eV.", "A metal's distant couplings converge slowly. In our test on 142 metals of up to 16 atoms, by the force theorem, a k-mesh 1.5 times as fine, with the couplings faded out by 36 Å, changed the mean-field temperature by a median 1%. It changed those stiffnesses and magnon speeds that we would give as values by a median 3%, and one in ten by over 14%, and it reversed the order's stability against small turns in 9 of the metals."]}, "run_times": {"this_property": ["r²SCAN single point (10 atoms, 128 k-points, spin-polarised, light settings): 24 s on 4 vCPUs (AMD EPYC).", "r²SCAN single point with exchange couplings (10 atoms, 648 k-points, spin-polarised): 21 min on 8 vCPUs (Intel Xeon).", "UppASD, classical Heisenberg Monte Carlo temperature scan with the model's ground state and spin waves (6 spins and 7,665 couplings per cell, supercells of some thousands of spins): 16 min on 4 vCPUs (AMD EPYC).", "UppASD, classical Heisenberg Monte Carlo temperature scan on a larger sample (a supercell of some tens of thousands of spins): 32 min on 16 vCPUs (AMD EPYC).", "Together these used 12 vCPU-hours."]}}